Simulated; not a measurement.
{"formula": "Mg3Sb", "space_group": "I4/mmm", "property": "plasma frequency and Fermi velocity", "method": {"name": "r²SCAN", "program": "The DFT code and BoltzTraP2 26.3.1", "known_error": "In our tests on 28 metals, its plasma frequencies missed the measured ones by 13% in the median and were mostly too high, most of all in the magnets Fe and FeSn, at 1.7 and 2.6 times the measured."}, "notes": ["BoltzTraP2 interpolated the bands from 264 irreducible k-points. The sums over the Fermi surface are at 300 K, without spin–orbit coupling. The plasma frequency is Drude's, unscreened. All electrons are taken to have one mean free path λ, which isn't calculated. Correlations that make electrons heavier are left out."], "caution": "The crystal's structure or ground state is in some doubt; see the notes after the results.", "structure": {"cell": {"a": 4.305, "c": 19.576}, "sites": [["Mg", "4c", 0, 0.5, 0], ["Mg", "4d", 0, 0.5, 0.25], ["Mg", "4e", 0, 0, 0.1264], ["Sb", "4e", 0, 0, 0.3867]], "relaxed_in": "r²SCAN", "starting_structure": "a calculated one from the Alexandria database"}, "values": {"plasma_frequency_eV": 5.07, "rms_fermi_velocity_1e5_m_per_s": 8.43, "resistivity_times_mean_free_path_1e-16_ohm_m2": 17.0, "lowest_plasma_frequency_eV": 5.04, "highest_plasma_frequency_eV": 5.08, "resistivity_times_mean_free_path_along_best_axis_1e-16_ohm_m2": 16.9, "resistivity_times_mean_free_path_along_worst_axis_1e-16_ohm_m2": 17.0}, "ground_state": {"method": "r²SCAN", "program": "dft", "energy_above_hull_meV_per_atom": 143, "magnetic_order": "none"}, "notes_on_the_results": {"notes": ["The plasma frequency is 5.08 eV in the ab plane and 5.04 along c, with a root mean square of 5.07. On their own k-mesh, these sums have 0.31 states per eV and atom at the Fermi level.", "The resistivity times λ is 17.0 × 10⁻¹⁶ Ω m² in the ab plane and 16.9 along c, with a harmonic mean of 17.0.", "The remaining notes are on the crystal's structure and ground state.", "Another structure of this formula, one from the Materials Project in space group Pm-3m, lies 8 meV per atom below the crystal."]}, "run_times": {"this_property": ["r²SCAN single point with band energies, 2 runs (8 atoms, 243 k-points): 10 s (bands at 60 k-points) and 11 s (bands at 108 k-points) on 4 vCPUs (Intel Xeon).", "r²SCAN single point with band energies, 3 runs (8 atoms, 243 k-points): from 9 s (bands at 320 k-points) to 11 s (bands at 264 k-points) on 16 vCPUs (AMD EPYC), summing to 30 s.", "BoltzTraP2, band interpolation and Boltzmann transport, 3 runs (8 atoms, 6 bands): from 8 s (108 irreducible k-points) to 12 s (264 irreducible k-points) on 4 vCPUs (AMD EPYC), summing to 30 s.", "Together these used 11 vCPU-minutes."]}}